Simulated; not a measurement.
{"formula": "Ba2Au6GeSi", "space_group": "C2/m", "property": "relaxed structure and formation energy", "method": {"name": "r²SCAN", "program": "dft", "known_error": "On alloys and other crystals with few anions or none in our tests, it missed measured formation enthalpies by 0.05 eV per atom and volumes by 1.5% on average. Its competing phases and elements may have used any of our builds. Put on one zero, their energies agreed within 0.13 meV per atom in nine of ten, but about one magnetic run in fifty ended in another state."}, "notes": ["The values with spin–orbit coupling rest on a further run, with no atom moved. All the others leave it out.", "The hull is built from a list of measured and predicted phases of these elements, in the same method. Most of those were relaxed by a learned potential and then loosely by DFT, which in a few left the potential's cell as it was.", "In our tests the cohesive energies of 22 transition metals missed by 0.4 eV per atom on average, and a compound carries its elements' errors in proportion.", "The states at the Fermi level are averaged over about 0.1 eV.", "A label such as Au1 counts that element's sites, in the structure's order.", "The formation energy is relative to bcc Ba, fcc Au, diamond Ge and diamond Si.", "Our list of phases has no other structure of this formula, so none was compared."], "structure": {"cell": {"a": 11.724, "b": 6.786, "c": 7.169, "beta": 122.86}, "sites": [["Ba", "4i", 0.2837, 0, 0.8487], ["Au", "4i", 0.2537, 0, 0.3238], ["Au", "8j", 0.0346, 0.2172, 0.3251], ["Ge", "2a", 0, 0, 0], ["Si", "2d", 0, 0.5, 0.5]], "relaxed_in": "r²SCAN", "before_relaxation": {"source": "a calculated one from the Alexandria database", "space_group": "C2/m", "cell": {"a": 11.956, "b": 6.827, "c": 7.387, "beta": 124.21}, "sites": [["Ba", "4i", 0.2713, 0, 0.8375], ["Au", "4i", 0.2536, 0, 0.3233], ["Au", "8j", 0.0376, 0.2331, 0.3125], ["Ge", "2a", 0, 0, 0], ["Si", "2d", 0, 0.5, 0.5]]}}, "values": {"formation_energy_eV_per_atom": -0.532, "energy_above_hull_meV_per_atom": 64, "cohesive_energy_eV_per_atom": 3.85, "band_gap_eV": 0.0, "states_at_fermi_level_per_eV_per_atom": 0.35, "unenhanced_sommerfeld_coefficient_mJ_per_K2_per_mol_of_atoms": 0.82, "density_g_per_cm3": 10.79, "volume_Å3_per_atom": 23.96, "magnetic_order": "none", "formation_energy_with_spin_orbit_eV_per_atom": -0.531, "band_gap_with_spin_orbit_eV": 0.0, "states_at_fermi_level_with_spin_orbit_per_eV_per_atom": 0.36, "dimensions_of_bonding": 3, "is_polar": false, "nearest_neighbours_Å": {"Au–Si": 2.44, "Au–Ge": 2.6, "Ba–Au": 3.55}, "neighbours": {"Ba": "12 Au at 3.55 to 3.62 Å, 1 Si at 3.92 Å, 3 Ge at 4.02 Å and 3 Ba (1 at 4.30 and 2 at 4.32 Å) [3 more Si at 4.42 to 4.45 Å]", "Au1": "1 Si at 2.44 Å, 1 Ge at 2.60 Å (Si–Au–Ge 157°), 4 Au (2 at 2.97 and 2 at 3.07 Å) and 4 Ba (2 at 3.56, 1 at 3.59 and 1 at 3.61 Å)", "Au2": "1 Si at 2.44 Å, 1 Ge at 2.60 Å (Si–Au–Ge 157°), 4 Au at 2.95 to 3.07 Å and 4 Ba at 3.55 to 3.62 Å", "Ge": "6 Au at 2.60 Å", "Si": "6 Au at 2.44 Å [octahedron, angles 76 to 104°]"}, "lowest_mixture_of_other_formulas": [{"formula": "BaAu3Ge", "space_group": "P4/nmm", "share_of_atoms": 0.5, "formation_energy_eV_per_atom": -0.582, "structure_is_by_analogy": true}, {"formula": "BaAu3Si", "space_group": "P4/nmm", "share_of_atoms": 0.5, "formation_energy_eV_per_atom": -0.612, "structure_is_from": "OQMD"}], "energy_above_that_mixture_meV_per_atom": 64}, "notes_on_the_results": {"notes": ["DFT reaches this structure both by itself and after a learned potential has taken the relaxation's first steps. No distortion of lower symmetry was looked for, except any that an order of spins or orbitals brings, so the crystal may be unstable against one.", "The crystal's structure is within 0.1 Å of space group R-3m.", "No lower state came from starting with parallel spins."]}, "run_times": {"relaxation_and_ground_state": ["The learned potential PET-MAD, first guess at the structure, which DFT may not use (10 atoms): 13 s on 4 vCPUs (Intel Xeon).", "r²SCAN single point, 3 runs (10 atoms): from 20 s (135 k-points, light settings) to 23 s (48 k-points, spin-polarised) on 4 vCPUs (AMD EPYC), summing to 65 s.", "r²SCAN single point, 2 runs (10 atoms, 135 k-points, spin-polarised, light settings): 6 to 11 s each on 16 vCPUs.", "r²SCAN relaxation, 5 runs (10 atoms): from 20 s (180 k-points, 7 steps) to 31 s (4×4×4 k-mesh, 6 steps) on 16 vCPUs, summing to 2.0 min.", "r²SCAN single point with band energies (10 atoms, 192 k-points, bands at 264 k-points): 27 s on 16 vCPUs (AMD EPYC).", "r²SCAN single point with density of states (10 atoms, 75 k-points, 600-point k-mesh for the density of states): 16 s on 16 vCPUs (AMD EPYC).", "r²SCAN+SOC single point with density of states (10 atoms, 75 k-points, 600-point k-mesh for the density of states): 40 s on 16 vCPUs (AMD EPYC).", "Together these used 64 vCPU-minutes."]}}